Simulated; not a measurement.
{"step": "N(CH3)2* + NH3* → HN(CH3)2* + NH2*", "face": "ε-TaN(10-11)", "about": "Part of a network of reactions for the thermal atomic layer deposition of TaN on itself. The slab was cut from the crystal at rev-vdW-DF2's lattice (a = 5.210, c = 2.913 Å), and is 9.2 Å thick, with its lowest 58% of atoms held and N outermost. In rev-vdW-DF2 it had the lowest surface energy of 12 endings with the film's own formula, of 4 low-index faces that aren't polar, each in its smallest cell. In rev-vdW-DF2's tests of this slab with Cl, CO and an adatom, a finer k-mesh than the energies' moved an energy of adsorption by up to 0.02 eV (0.7%), a wider cell (where the site was the same) by 0.006 eV (0.3%), and more held layers by 0.03 eV (1.1%), where the percentages are of those energies' mean size. Vibrations are taken on a rigid slab, so by the reduced mass the stretch of a bond to one of its N, other than H's, can be a quarter or more too low. The film is taken to be this form of the crystal, though it may grow in another, or be amorphous.", "method": "Plane-wave PAW DFT in our DFT code. rev-vdW-DF2 made the structures and vibrations, from starts that learned potentials proposed, and r²SCAN+rVV10, optB88-vdW and RPBE are single points on those structures. optB88-vdW is close kin to rev-vdW-DF2, so their agreement shows little, and RPBE has no dispersion, so it binds large fragments too weakly. A star marks what is adsorbed. Each fragment is alone in its cell on a clean face, where a film that grows is crowded and rough. Energies are electronic, with no zero-point energy unless they say so. The slab is Ta48N48, with its lowest 56 atoms held, in a cell of 1.12 nm² by 25 Å, with a dipole correction. Its k-mesh is 2×2 shifted for structures and 3×3 shifted for energies, which are extrapolated from a Gaussian smearing of 0.2 eV. Each energy had a search for lower electronic states. rev-vdW-DF2's also tested for a magnet, and the other methods have spin only where it found one. Wavenumbers are with the slab held still, so by the reduced mass the stretch of a bond to one of its atoms is too low, by up to about half where that atom is much the lighter. Reactants and products are each at their lowest found, and apart, from runs that aren't among those timed here. Atoms count as bonded within 1.22 times the sum of their covalent radii plus 0.1 Å, and hollows of different stacking aren't told apart.", "search": "The learned potential PET-MAD began 18 scans and 40 guesses with the bonds half made, and refined the lowest, which it also tried at 24 other places. Another learned potential climbed from 32 copies of the lowest tops. DFT tried 3 of the lowest paths, and a lower one may exist. Moves between sites and conformers are taken to be faster than the step. One calculator jumped between all these structures, which is the likely cause of any warning on its trajectory's energy.", "known_errors": ["Against 15 barriers of small molecules on Ru, Rh, Ir and NiAl, derived from measurements (three are those of functionals that match molecular beams, one of them RPBE), the mean absolute error was 0.41 eV (46% of the mean size) in rev-vdW-DF2, 0.50 (55%) in r²SCAN+rVV10, 0.35 (39%) in optB88-vdW and 0.16 (18%) in RPBE. On average rev-vdW-DF2 put the 7 from the gas 0.56 eV (77%) too low, the 5 splittings on the surface 0.29 eV (31%) too low and the 3 recombinations 0.28 eV (22%) too high. In rev-vdW-DF2, 29 differences between them of over 0.2 eV (0.87 on average) were 58% off, and 86% had the right sign. So rev-vdW-DF2 missed our pass mark (0.2 eV and 25%, with differences under 50% off and 85% right in sign). RPBE met it. Trends between faces are barely tested. No measured case had a halogen, a precursor or a large ligand, or was on Mo or a silicide.", "A random 162 steps were searched again on PET-MAD alone, about three times as hard and from another seed. In rev-vdW-DF2 its top was over 0.1 eV lower (about 14% of a typical barrier) in 24, and that much higher in 11. Only 10 of the lower ones were converged saddles that lead to the products, and those were at most 0.5 eV lower.", "As a test of the program alone, VASP made r²SCAN+rVV10 single points on the same structures for 1099 steps of smaller fragments without spin. Its barriers differed from our DFT code's by a mean 0.004 eV (0.6% of their mean size), and by at most 0.03."], "outcome": "The top is a saddle that was converged on DFT's forces, with a negative curvature along its mode. DFT relaxations from its two sides gave the structures before and after it. Those could stop at 0.05 eV/Å, so either may be a shelf and no true minimum.", "top_above_the_reactants_eV": {"rev-vdW-DF2": 1.1, "r²SCAN+rVV10": 1.15, "optB88-vdW": 1.12, "RPBE": 1.18, "range": "0.08 eV, 7% of their mean size (0.05 eV without RPBE)"}, "reaction_energy_eV": {"rev-vdW-DF2": -0.35, "r²SCAN+rVV10": -0.37, "optB88-vdW": -0.35, "RPBE": -0.29, "range": "0.08 eV, 24% of their mean size (0.02 eV without RPBE)", "signs": "agree"}, "rates": {"about": "By transition-state theory, at kT/h over the highest in free energy of the top and the two sides, with no tunnelling, diffusion or count of equivalent paths. Where two fragments meet, a constant is per site, and is to be multiplied by both coverages. The adsorbate's atoms vibrate harmonically on a rigid slab, with imaginary modes and those under 50 cm⁻¹ raised to that, which understates the entropy of what is loosely bound.", "°C": [200, 300, 400], "forward": {"rev-vdW-DF2_zero_point_change_to_the_top_eV": -0.12, "rev-vdW-DF2_prefactor_over_the_top_at_300_°C_per_s": "8.1e+11", "log10_rate_constant_per_s": {"rev-vdW-DF2": [1.5, 3.3, 4.6], "r²SCAN+rVV10": [0.9, 2.9, 4.2], "optB88-vdW": [1.2, 3.1, 4.4], "RPBE": [0.6, 2.6, 4.0], "range": [0.9, 0.7, 0.6], "range_without_RPBE": [0.6, 0.4, 0.4]}}, "backward": {"rev-vdW-DF2_zero_point_change_to_the_top_eV": -0.16, "rev-vdW-DF2_prefactor_over_the_top_at_300_°C_per_s": "3.5e+12", "log10_rate_constant_per_s": {"rev-vdW-DF2": [-1.2, 1.3, 3.0], "r²SCAN+rVV10": [-2.0, 0.6, 2.4], "optB88-vdW": [-1.5, 1.0, 2.8], "RPBE": [-1.4, 1.1, 2.8], "range": [0.8, 0.7, 0.6], "range_without_RPBE": [0.8, 0.7, 0.6]}}}, "in_rev-vdW-DF2": {"apart": {"N(CH3)2*": "N to 1 Ta", "NH3*": "N to 1 Ta", "HN(CH3)2*": "N to 1 Ta", "NH2*": "N to 2 Ta"}, "along_the_path": {"before": {"eV_against_the_top_on_the_structures_mesh": -0.28, "parting_N10–H11_Å": 1.04, "forming_N5–H11_Å": 2.03, "bonded": "N to 1 Ta (×2)"}, "top": {"eV_against_the_top_on_the_structures_mesh": 0.0, "parting_N10–H11_Å": 1.31, "forming_N5–H11_Å": 1.3, "bonded": "N to 1 Ta (×2)"}, "after": {"eV_against_the_top_on_the_structures_mesh": -0.17, "parting_N10–H11_Å": 1.8, "forming_N5–H11_Å": 1.06, "bonded": "N to 1 Ta (×2)"}}, "at_the_top": {"bonds_to_the_slab_Å": {"N5–Ta(s)": [2.15], "N10–Ta(s)": [2.2]}, "own_bonds_Å": {"C1–N5": 1.47, "N5–C6": 1.48, "N5–H11": 1.3, "N10–H11": 1.31}, "bader_charge_e": -0.53, "bader_charges_e": {"C1": 0.3, "N5": -1.14, "C6": 0.3, "N10": -1.18}, "work_function_eV": {"clean": 4.28, "with_it": 3.69}, "d_band_centre_of_the_bonded_atoms_when_clean_eV": 0.88, "largest_move_of_a_slab_atom_Å": 0.14, "wavenumbers_cm-1": "1078i 70 90 119 170 188 224 225 262 286 430 491 503 580 722 746 899 1023 1066 1103 1121 1209 1382 1412 1426 1431 1433 1446 1454 1516 1610 2891 2896 2949 2966 3000 3018 3332 3423", "structure_Å": "C1 0.00 0.00 2.28; H2 0.38 1.03 2.42; H3 -0.24 -0.41 3.28; H4 -0.92 0.03 1.69; N5 1.00 -0.85 1.62; C6 2.15 -1.08 2.51; H7 2.69 -0.14 2.71; H8 2.85 -1.79 2.05; H9 1.80 -1.50 3.47; N10 -0.13 -3.19 1.36; H11 0.43 -2.01 1.52; H12 0.54 -3.89 1.71; H13 -0.97 -3.24 1.95; Ta(s) 1.54 -0.55 -0.45; Ta(s) -0.70 -3.24 -0.76"}}, "run_times": ["a search for a fragment's poses with the learned potential PET-MAD (105 atoms): 527 s on 16 vCPUs (AMD EPYC).", "a search for a step's saddles with the learned potential PET-MAD (109 atoms): 2,465 s on 16 vCPUs (Intel Xeon).", "rev-vdW-DF2 search for a saddle and its ends in our DFT code, with the learned potential PET-MAD choosing the steps, 2 runs (109 atoms): 685 to 947 s each on 16 vCPUs (AMD EPYC, Intel Xeon).", "rev-vdW-DF2 relaxation of a slab in our DFT code (96 atoms): 72 s on 16 vCPUs (AMD EPYC).", "rev-vdW-DF2 single point on a slab in our DFT code, with a search for lower electronic states, 3 runs (96 to 109 atoms): 51 to 1,028 s each on 16 vCPUs (Intel Xeon).", "r²SCAN+rVV10 single point on a slab in our DFT code, with a search for lower electronic states, 2 runs (96 to 109 atoms): 318 to 514 s each on 16 vCPUs (AMD EPYC, Intel Xeon).", "optB88-vdW single point on a slab in our DFT code, with a search for lower electronic states, 2 runs (96 to 109 atoms): 78 to 149 s each on 16 vCPUs (AMD EPYC).", "RPBE single point on a slab in our DFT code, with a search for lower electronic states, 2 runs (96 to 109 atoms): 153 to 157 s each on 16 vCPUs (Intel Xeon).", "searches for saddles and their ends with a learned potential, and not DFT (109 atoms): 13 s on one shared H100.", "rev-vdW-DF2 force constants of an adsorbate by finite differences in our DFT code, 3 runs (109 atoms): 756 to 1,400 s each on 16 vCPUs (Intel Xeon)."]}